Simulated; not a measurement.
{"conductor": "CuAl2 (θ phase)", "boundary": "(103)[010] symmetric tilt boundary", "disorientation_deg": 30, "series": ["The resistance of grain boundaries in CuAl2 (θ phase): symmetric tilt about [010]", "The resistance of grain boundaries in CuAl2 (θ phase): twins by 180° about the boundary's normal", "The resistance of the (103)[010] symmetric tilt boundary in θ phase conductors"], "method": "Landauer transmission at zero bias between two semi-infinite perfect crystals, from plane-wave PAW DFT in our DFT code, in r²SCAN, PBEsol and LAK (the meta-GGA of Lebeda, Aschebrock and Kümmel), all on one structure. The junction's potential comes from a slab of 186 atoms, with about 15 Å or more of each crystal, k-points that span 38 Å or more, a Gaussian smearing of 0.1 eV and no search for lower electronic states. The program then solved that slab again with Fermi–Dirac occupations at 300 K, on k-points that it chose for an error of 1% in the resistance (196 inequivalent ones in r²SCAN, where the table of runs counts the first run's). Each crystal's potential comes from a bulk run of its own. The plane waves fade out smoothly around 450 eV in r²SCAN, 360 eV in PBEsol and 570 eV in LAK. The conductance per area, G, is averaged over the electrons' energies at 300 K, with the atoms at rest, and is summed over 727 inequivalent k-points in r²SCAN, which the program refined. With G₁ and G₂ the perfect crystals' ballistic conductances, the specific resistance is 1/G − (1/G₁ + 1/G₂)/2, a formula that takes the arriving electrons' directions to be randomised. 1 fΩ m² is 10⁻¹⁵ Ω m².", "structure_found_by": "The clean boundary is flat, ordered and at 0 K. 2,934 trials on interatomic potentials, ranked by the learned potential PET-MAD, proposed its forms, at the crystal's own composition. r²SCAN relaxed the best in a periodic bicrystal, whose boundaries are about 12 Å apart, and this is the lowest that ended soundly, or the simplest that ties with it. It was then set between two perfect crystals at r²SCAN's lattice, which were held at the offset of that bicrystal's grains, and r²SCAN relaxed the 19 Å between them again, in a slab with about 7 Å or more of each.", "tests": "On 15 ordered grain boundaries in 11 conductors, 25 Å of each crystal in the slab changed the resistance by at most 0.5%. Relaxing a region about 10 Å thicker around each of those boundaries changed its resistance by at most 2%. As a second code, SIESTA with TBtrans repeated 200 of our smaller ordered boundaries in PBEsol, on the same structures and by the same formula. Of those, 95 had a guest, and 183 were drawn at random. It gave no result on 2 more. Our DFT code's whole resistance differed from SIESTA's by a median 1.3%, and by at most 20%.", "lab_check": "We found no usable measurement of the resistance of a boundary or fault in such a compound. On elemental metals' clean boundaries this method missed its lab check, as in earlier studies, since real polycrystals resisted up to several times as much.", "doubts": ["Some of these results are doubtful; see the notes after them."], "results": {"r²SCAN": {"specific_resistance_fOhm_m2": 0.839, "conductance_per_fOhm_m2": 0.5638, "perfect_crystal's_ballistic_conductance_per_fOhm_m2": 1.07, "percent_of_channels_reflected": 47.3, "program's_estimate_of_the_k_sum's_error_in_the_conductance_percent": 0.8}, "PBEsol": {"specific_resistance_fOhm_m2": 0.778, "conductance_per_fOhm_m2": 0.5938, "perfect_crystal's_ballistic_conductance_per_fOhm_m2": 1.1, "percent_of_channels_reflected": 46.2, "program's_estimate_of_the_k_sum's_error_in_the_conductance_percent": 0.7}, "LAK": {"specific_resistance_fOhm_m2": 0.884, "conductance_per_fOhm_m2": 0.5439, "perfect_crystal's_ballistic_conductance_per_fOhm_m2": 1.05, "percent_of_channels_reflected": 48.1, "program's_estimate_of_the_k_sum's_error_in_the_conductance_percent": 0.8}}, "range_across_methods_as_percent_of_their_mean": 12.7, "resistivity_that_one_such_boundary_across_a_line_every_10_nm_would_add_uOhm_cm": {"r²SCAN": 8.39, "PBEsol": 7.78, "LAK": 8.84}, "copper_calculated_likewise": {"boundary": "Σ5 (210)[001] symmetric tilt boundary", "specific_resistance_fOhm_m2": {"r²SCAN": 0.142, "PBEsol": 0.14, "LAK": 0.146}, "this_boundary's_over_that": {"r²SCAN": 5.9, "PBEsol": 5.6, "LAK": 6.1}}, "the_boundary": {"about": "In r²SCAN, for the clean boundary in the periodic bicrystal. A bond joins unlike atoms within 3.2 Å. An atom is disturbed if its neighbours lie, as a root mean square, over a tenth of the shortest bond from their places in either grain.", "lattice_constants_A": [6.001, 6.001, 4.8], "energy_J_m2": 0.413, "excess_volume_A3_per_A2": -0.02, "repeat's_area_A2": 55.9, "the_boundary's_plane_is": "no mirror or glide plane", "disturbed_atoms_per_nm2": 41.1, "net_bonds_missing_per_nm2": -7.2, "shortest_distances_A": {"bicrystal": {"Al–Al": 2.62, "Al–Cu": 2.38, "Cu–Cu": 2.39}, "bulk": {"Al–Al": 2.7, "Al–Cu": 2.56, "Cu–Cu": 2.4}}}, "its_electrons": {"method": "r²SCAN", "percent_reflected_at_0.15_eV_below_the_Fermi_level_at_it_and_0.15_eV_above": [48, 47, 47]}, "structure": {"repeat_in_the_plane_A": [[6.0014, 0.0, 0.0], [3.0007, 9.3165, 0.0]], "lower_crystal": {"fills_the_heights_below_A": 2.974, "vectors_A": [[6.0014, 0.0, 0.0], [3.0007, 9.3165, 0.0], [3.0007, 3.5176, 1.5459]], "atoms_A": [["Cu", 0.709, 7.35, 7.225], ["Cu", 0.709, 7.968, 9.544], ["Al", 4.665, 6.117, 6.312], ["Al", -0.247, 5.683, 8.911], ["Al", 1.664, 5.065, 6.592], ["Al", 2.754, 6.735, 8.63]]}, "atoms_between_A": [["Al", 7.666, 8.391, 3.217], ["Cu", 3.708, 3.213, 3.359], ["Al", 4.657, 7.338, 3.484], ["Al", 2.745, 5.497, 3.988], ["Cu", 0.701, 0.306, 4.129], ["Al", 5.747, 4.448, 4.272], ["Al", 1.655, 2.594, 4.746], ["Cu", 6.697, 6.733, 4.898], ["Al", 4.646, 1.534, 5.035], ["Al", 5.735, 9.003, 5.54], ["Cu", 3.697, 3.826, 5.675], ["Al", 2.73, 7.965, 5.824], ["Al", 4.635, 6.132, 6.292], ["Cu", 0.696, 0.932, 6.438], ["Al", 1.643, 5.064, 6.58], ["Al", 5.749, 3.213, 7.064], ["Cu", 6.687, 7.34, 7.229], ["Al", 2.744, 2.145, 7.339], ["Al", 4.626, 0.309, 7.815], ["Cu", 3.675, 4.438, 7.991], ["Al", 4.689, 8.594, 8.139], ["Al", 2.725, 6.758, 8.598], ["Cu", 0.716, 1.569, 8.757], ["Al", 5.704, 5.65, 8.845], ["Al", 1.605, 3.796, 9.352], ["Al", 4.623, 2.747, 9.627], ["Cu", 6.688, 7.966, 9.64], ["Al", 8.77, 9.197, 10.262], ["Cu", 3.554, 5.05, 10.312], ["Al", 2.689, 0.877, 10.29], ["Al", 4.608, 7.234, 10.795], ["Al", 7.316, 6.014, 11.086], ["Cu", 0.741, 2.207, 11.129], ["Al", 5.381, 4.321, 11.827], ["Cu", 4.558, 1.587, 11.867], ["Al", 2.592, 3.531, 12.106], ["Al", 6.913, 8.427, 12.245], ["Cu", 3.204, 5.952, 12.615], ["Al", 3.966, 8.98, 12.638], ["Cu", 5.409, 6.695, 13.229], ["Al", 2.887, 1.29, 13.541], ["Al", 6.247, 2.506, 13.63], ["Cu", 5.147, 0.304, 14.117], ["Al", 7.326, 5.403, 14.195], ["Al", 4.357, 4.381, 14.265], ["Al", 3.244, 7.316, 14.775], ["Cu", 2.261, 3.21, 14.898], ["Al", 6.188, 8.341, 15.075], ["Al", 1.265, 0.874, 15.648], ["Cu", 5.319, 6.131, 15.678], ["Al", 4.331, 1.995, 15.901], ["Al", 6.274, 3.837, 16.348], ["Cu", 8.244, 8.985, 16.461], ["Al", 3.213, 4.88, 16.678], ["Al", 7.329, 6.71, 17.115], ["Cu", 2.266, 2.57, 17.27], ["Al", 4.32, 7.754, 17.376], ["Al", 3.215, 0.283, 17.894], ["Cu", 5.294, 5.492, 18.024], ["Al", 6.213, 1.358, 18.194], ["Al", 4.312, 3.21, 18.654], ["Cu", 8.283, 8.377, 18.791], ["Al", 7.323, 4.243, 18.945], ["Al", 3.239, 6.091, 19.426], ["Cu", 2.279, 1.963, 19.584], ["Al", 6.243, 7.148, 19.718], ["Al", 4.329, 8.993, 20.203], ["Cu", 5.287, 4.863, 20.344], ["Al", 4.329, 0.726, 20.484], ["Al", 6.24, 2.575, 20.992], ["Cu", 8.292, 7.761, 21.112], ["Al", 3.248, 3.629, 21.259]], "upper_crystal": {"fills_the_heights_above_A": 21.5, "vectors_A": [[-6.0014, 0.0, 0.0], [-3.0007, -9.3165, 0.0], [-3.0007, -3.5176, 1.5459]], "atoms_A": [["Cu", 8.294, 1.967, 19.568], ["Cu", 8.294, 1.349, 21.887], ["Al", 4.337, 3.199, 18.655], ["Al", 9.249, 3.634, 21.254], ["Al", 7.338, 4.252, 18.935], ["Al", 6.249, 2.581, 20.974]]}}, "notes_on_the_results": {"doubts": ["Its disturbed atoms lie in separate layers, or spread over more than 9 Å, so it may include a fault beside the named boundary, and its values are those of the whole."]}, "run_times": ["r²SCAN relaxation between two leads, in our DFT code (126 atoms): 15 s on one H200.", "r²SCAN transmission in our DFT code (186 atoms): 424 s on one H200.", "PBEsol transmission in our DFT code (186 atoms): 306 s on one H200.", "LAK transmission in our DFT code (186 atoms): 661 s on one H200."]}